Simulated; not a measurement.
{"material": "amorphous Ta₆₁Ti₃₉ oxide", "nominal_atomic_percent": {"O": 69.74, "Ta": 18.46, "Ti": 11.8}, "how_its_cells_were_made": "The learned potential PET-MAD-S 1.6 cooled 6 melts of about 98 atoms (starting temperature 3900 to 4400 K) at 86 to 97 K/ps, with its pressure corrected to DFT's, to 45% of their starting temperature, and then to 300 K in a few ps. VASP, in r²SCAN+rVV10 without spin, then relaxed each glass's atoms and volume at 0 K. Springs kept the hot anions from pairing. So fast a quench leaves more disorder than a real glass has, and the composition may really crystallise or unmix.", "cell": "Number 1 of 6. One cell's values scatter about the glass's.", "atoms_in_the_cell": {"O": 69, "Ta": 18, "Ti": 12}, "structure": {"method": "A learned potential's quench, last relaxed in r²SCAN+rVV10 by our DFT code.", "cubic_cell_side_angstrom": 10.906, "positions_angstrom": {"O": [[6.81, 1.02, 6.78], [0.49, 2.2, 8.53], [8.76, 4.85, 1.25], [3.72, 6.75, 1.48], [6.78, 4.49, 6.3], [3.04, 0.88, 7.54], [5.91, 1.48, 2.65], [3.12, 3.98, 1.24], [8.4, 9.19, 0.07], [8.56, 10.63, 8.53], [6.56, 5.79, 1.66], [7.73, 5.16, 4.31], [1.69, 8.6, 0.15], [8.95, 1.96, 9.98], [0.14, 0.42, 6.78], [5.26, 10.67, 8.1], [7.45, 7.19, 6.7], [8.73, 9.86, 6.02], [6.16, 8.99, 1.78], [5.25, 4.03, 2.95], [3.39, 3.78, 4.57], [6.85, 8.78, 8.64], [9.6, 5.73, 6.16], [10.54, 3.47, 5.28], [1.64, 6.39, 7.27], [6.58, 7.4, 3.91], [8.65, 4.68, 9.65], [4.67, 9.12, 10.23], [5.02, 2.97, 7.85], [3.35, 8.58, 7.87], [9.89, 5.12, 3.33], [4.69, 1.47, 5.26], [8.94, 3.23, 7.37], [3.08, 1.68, 2.72], [0.16, 8.4, 4.38], [1.36, 1.53, 0.97], [4.91, 6.18, 6.15], [1.9, 3.59, 6.81], [6.06, 9.41, 5.7], [6.94, 3.14, 0.41], [10.26, 0.22, 3.97], [1.48, 1.83, 4.86], [10.6, 10.62, 10.75], [1.16, 3.48, 2.95], [2.05, 5.94, 10.14], [8.17, 2.4, 4.45], [10.88, 3.67, 10.87], [10.9, 8.44, 6.96], [0.13, 4.94, 8.46], [1.54, 10.42, 2.45], [1.71, 10.19, 5.17], [0.61, 5.84, 1.58], [6.68, 0.05, 10.55], [9.37, 7.16, 8.74], [2.66, 3.29, 9.54], [7.02, 7.04, 10.48], [1.68, 7.74, 2.6], [4.19, 9.58, 3.57], [10.12, 2.21, 2.44], [4.61, 1.71, 0.25], [1.14, 5.75, 4.59], [2.97, 7.74, 5.17], [6.53, 5.45, 8.73], [5.17, 4.81, 10.68], [2.66, 0.15, 10.16], [7.51, 10.43, 3.68], [3.73, 5.51, 8.1], [9.25, 7.42, 2.7], [8.22, 0.84, 1.43]], "Ta": [[10.59, 6.59, 7.43], [7.2, 10.16, 7.14], [4.48, 2.4, 3.66], [0.1, 6.81, 3.33], [2.39, 9.04, 3.93], [8.78, 3.87, 5.62], [2.91, 2.41, 0.25], [4.67, 5.13, 1.52], [10.53, 4.02, 1.73], [10.63, 9.86, 5.73], [1.55, 3.93, 4.92], [7.17, 4.96, 10.76], [8.67, 1.0, 3.29], [8.74, 0.06, 10.33], [1.38, 10.43, 0.51], [6.07, 9.21, 3.8], [9.91, 3.29, 9.09], [6.51, 8.91, 10.88]], "Ti": [[7.57, 7.1, 8.56], [3.79, 10.0, 8.94], [2.08, 4.83, 8.65], [2.02, 6.89, 0.75], [6.38, 1.51, 0.88], [1.47, 1.68, 7.09], [5.38, 4.7, 7.54], [8.17, 5.97, 2.73], [1.06, 1.47, 3.14], [4.93, 1.35, 7.07], [6.61, 6.25, 5.46], [3.31, 7.1, 6.86]]}}, "density": {"method": "The volume that VASP's r²SCAN+rVV10 gave after the learned potential's quench.", "known_error": "It was 4% from the measured density (root mean square) in 45 oxide glasses and dense films.", "g_per_cm3": 6.32}, "thermal_conductivity": {"method": "Calculated by the harmonic theory of Allen and Feldman, in r²SCAN+rVV10 without spin, by our plane-wave PAW DFT code. That relaxed the cell's atoms again at its volume, to 0.003 eV/Å, and found its force constants by perturbation theory, at 500 eV and Γ. They were interpolated to 4×4×4 wavevectors, with the long-ranged forces of the Born charges. A mode's diffusivity sums its couplings to the others by the heat flux, and we gave that sum's delta function a Gaussian's standard deviation of 1.2 meV, which is four spacings of the lower half of the modes. The modes have Bose–Einstein statistics, and the structure is frozen at every temperature. Anharmonicity, the long free paths of sound waves, any electrons' heat and a film's interfaces are left out.", "known_error": "It usually reads low, and it failed its check on films. For about 55 bulk oxide glasses at room temperature, it gave a median 0.8 of the measured value, and 0.65 to 1.1 for eight in ten. About a quarter of those were measured as diffusivities, which we multiplied by our own heat capacities. For 19 oxide and nitride films the median was 0.8 too, but that range was 0.5 to 1.6, and it predicted the changes between one laboratory's films no better than assuming none. In–Zn and In–Ga–Zn oxides read 0.45 to 0.75, and no oxide of Hf or Zr could be checked. Other temperatures are nearly unchecked, and the cold values can be much lower still, as Si₃N₄'s was at 100 K.", "cautions": ["Some of these results are doubtful; see the notes after them."], "at_300_k_w_per_m_k": 0.782, "along_x_y_and_z_at_300_k_w_per_m_k": [0.813, 0.768, 0.765], "by_temperature_w_per_m_k": {"100 K": 0.39, "150 K": 0.538, "200 K": 0.645, "250 K": 0.724, "300 K": 0.782, "400 K": 0.859, "500 K": 0.904, "600 K": 0.932}, "notes_on_the_results": {"cautions": ["In this cell, some interpolated modes away from Γ are imaginary, and are left out."]}}, "dielectric_response": {"method": "Perturbation theory in r²SCAN+rVV10 by our DFT code, on a shifted 2×2×2 mesh, with the ions' part from the harmonic modes at Γ. One soft mode can dominate that part in a cell.", "known_error": "These weren't themselves checked against measurements. In 356 oxide cells both constants were a median 2% above those of a method in VASP, whose static constant erred by about 25% against measured oxides. That one was 1.6 to 1.8 times too high for five of nine films with much La or Zr, and only 0.4 to 0.6 of the four highest measured constants, those of Nb₂O₅, SrTa₂O₆, LaLuO₃ and a bismuth borate.", "electronic_dielectric_constant": 4.69, "static_dielectric_constant": 24.9, "mean_born_charges_e": {"O": -2.58, "Ta": 6.45, "Ti": 5.18}}, "run_times": ["r²SCAN+rVV10 relaxation, perturbation theory with a field and Allen–Feldman sums in our DFT code (99 atoms): 585 s on 16 vCPUs (AMD EPYC)."]}